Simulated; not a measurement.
{"title": "Selective deposition: binding and first reactions of EtI [iodoethane] on amorphous Si₃N₄ with 4.3 NH₂ and 4.3 NH per nm²", "notation": "A star marks what is bound to the surface.", "series": [{"series": "Selective deposition: EtI [iodoethane] on each surface", "what_changes": "the surface"}, {"series": "Selective deposition: each inhibitor on amorphous Si₃N₄ with 4.3 NH₂ and 4.3 NH per nm²", "what_changes": "the inhibitor"}], "method": {"slab": "The slab was cut from a glass that learned NEP potentials quenched from the melt, and that r²SCAN+rVV10 relaxed to zero stress. Its lower part is held, and the cut bonds there are capped with H. The learned PET-MAD-S 1.6 annealed both the glass and the slab's top, and r²SCAN+rVV10 then chose among several forms. For this record DFT relaxed all but the 39 held atoms of the slab's 105 (Si₃₁N₄₆H₂₈), in a periodic cell of 10.73 by 10.87 Å at 87° (1.16 nm²) that is 27.5 Å high.", "dft": "Plane-wave PAW DFT, with a cutoff of 510 eV (around which the plane waves fade out), the Γ point alone, Gaussian smearing of 0.01 eV and a dipole correction. Each gas is one molecule in a box, at the same cutoff. Structures were converged on r²SCAN+rVV10's own forces, to 0.03 eV/Å unless a doubt says otherwise, by our optimiser, in which a learned potential only chooses the next point. Each energy is then a single point with a search for lower electronic states, magnetic ones included. The values in HSE06-D3(BJ), optB88-vdW, rev-vdW-DF2 and ωB97M-V are such single points on r²SCAN+rVV10's structures, and not those methods' own minima or saddles.", "search_for_poses": "Poses of the whole molecule were proposed by the learned potential PET-MAD-S 1.6.0 and another learned potential, from 240 starts and by brief heating. DFT relaxed 6 of the lowest. The bound state is the lowest that stayed whole, of those and of the reactions' own starts, and a lower one may exist.", "search_for_reactions": "The sorts of reaction were chosen by rule, from the molecule's groups and the face's sites. Each was searched with the potential PET-MAD (PET-MAD-S 1.6, learned from r²SCAN without spin), with D3(BJ) added, from many docked starts at a few sites of each kind and from the lowest poses, by climbing from half-made bonds and by driving them. A second search with a learned potential proposed further paths. DFT followed the likeliest paths of the likeliest sorts, going by their tops and by how firmly their products are held. A product is its own path's, and a lower one may lie at another site. A saddle has a negative curvature in DFT, and was followed down on both sides. No barrier was searched for between the gas, the bound state and a path's own start. A lower path, or another reaction altogether, may exist.", "warnings": "The optimiser's points go through the program's interface for dynamics, which can warn of a trajectory's energy whenever the search jumps to an unrelated structure. A real change of electronic state at a given structure shows against its single point, and is then listed as a doubt.", "states": "All of these are r²SCAN+rVV10's, unless a key names another method. An atom's number is its place in the cell, and a bonded neighbour is any atom within about 1.3 times the sum of the covalent radii, which at a saddle can be a mere contact. Energies count from the surface before the step, with any arriving gas far away. An imaginary wavenumber is from DFT's curvature along a direction that the optimiser's model gave, so its size is a lower limit. A slab's gap and edges are those of the whole thin slab at its k-points, surface states and underside included, so they aren't the material's own. Where a molecule has no bound empty level, its LUMO is a state of its box. The dipole is the whole cell's, and is positive where its positive end is on top. Lists of vibrations hold the other atoms still, and so can give a smaller imaginary one. Positions are those of the molecule and the atoms that hold it, with the vacuum along +z."}, "known_errors": ["This method's transition states missed our check against measurements: r²SCAN+rVV10 put 18 of 19, mostly of small molecules on silicon and metals, lower against the gas than experiments do, and was off by 0.38 eV on average (76% of their mean size, or 3.7 decades in a rate at 250 °C), and rev-vdW-DF2 by 0.30 eV (59%). A second check judged r²SCAN+rVV10's mean errors by pass marks that we fixed beforehand. Its measurements are mostly of small molecules, and its desorptions mostly of weakly bound ones, near 200 K. The 55 free-energy barriers to desorption from metals were 22% off, mostly too high, which passes, but is no better than guessing one value for all (rev-vdW-DF2 was 30% off, mostly too low, and misses). Without Au and Ag r²SCAN+rVV10's error is 32%, which would miss. The 31 on bare oxides and graphite were 18% off, which passes (rev-vdW-DF2 was 29% off, and misses). The 20 prefactors of desorption were 1.5 decades off, mostly too high, which only just passes, but is no better than guessing one value for all. The 16 free-energy barriers to a first reaction on metals were 26% off, mostly too low, which misses (rev-vdW-DF2 was 26% off, mostly too low, and misses). The 14 free-energy barriers to a layer's decomposition on metals were 51% off, mostly too high, which misses, and is no better than guessing one value for all (rev-vdW-DF2 was 50% off, and misses). The worst was four times too high, in a perfect layer that left its fragments no free site, and 3 more layers gave no value. The 10 chances that a precursor reacts at a collision were 4.2 decades off, too high in 8, which misses, and is no better than guessing one value for all (rev-vdW-DF2 was 4.0 decades off, too high in 8, and misses). About half of those references are our estimates from the dose that saturates a face, whereas the calculation is for its best site. The 12 chances that H₂ or CH₄ reacts at a collision with a metal were 1.6 decades off, too high in 12, which passes (rev-vdW-DF2 was 1.0 decades off, too high in 10, and passes). The 43 full layers' densities were 27% off, which misses. On metals the outcome was right for 42 of 43 molecules that react on heating, and 18 of 27 that leave whole, which misses. Another 5 of its slowest cases hadn't ended. No rate was checked for a precursor of Mo, Ru or Hf, on a native oxide, or for any precursor on a layer.", "In r²SCAN+rVV10, 39 bound states moved by 0.02 eV on average (1% of the binding), and by 0.2 eV at most. The tops of 34 fastest reactions moved by 0.11 eV (11% of the barrier): four were lower by 0.1 to 0.5 eV, and three were higher, the worst by 0.8 and 1.2 eV. Once a slower reaction's top fell by 0.5 eV, which made it the fastest. Both searches share their potentials and their rules for sites, so they can miss the same path.", "Outside the rates, energies are electronic ones, extrapolated to no smearing, with no zero-point, thermal or entropy terms and no spin–orbit coupling. They hold for this slab and coverage, and the slab's size wasn't varied for this case.", "The face is one ideal slab, without steps, defects or impurities other than any that its description names, and it carries one such molecule in each cell.", "These are calculated steps on ideal slabs, and no forecast of whether or where a film grows, even where the methods agree. A rule that we built on such steps called 22 of 50 published cases of selective deposition rightly (44%), where always saying “no selectivity” gets 25.", "The Si₃N₄ slab isn't in its lowest form. The values here count from the slab as it was prepared, unless they say otherwise."], "doubts": ["This is one patch of 1.2 nm² of one glass, whose sites differ from each other and from other patches'. Its top has tetrahedra that share an edge, which may be unusually reactive."], "binding": {"value": {"quantity": "adsorption energy, which is negative where it binds. With its sign turned it's the barrier to desorption, if none lies in the way of adsorption", "eV": {"r²SCAN+rVV10": -0.6, "HSE06-D3(BJ)": -0.71, "optB88-vdW": -0.65, "rev-vdW-DF2": -0.52, "ωB97M-V": -0.62}, "agreement": "The slab's 5 methods with dispersion agree on the sign, and span 0.19 eV, or 32% of r²SCAN+rVV10's value."}, "relaxed_poses_above_the_lowest_in_r²SCAN+rVV10_eV": "0.00, 0.04, 0.05, 0.06, 0.08, 0.09. These are the relaxations' own energies, before any search for a lower magnetic state.", "held_by": "no bond or hydrogen bond, going by distances", "shortest_distances_Å": {"its I to the face's H": 2.89}, "states": {"the surface alone": {"bonded_neighbours_Å": {"H95": "N94 1.01", "N97": "H98 1.01, H99 1.01, Si63 1.72"}, "bader_charges_e": {"H95": 0.39, "N97": -1.57}, "gap_eV": {"r²SCAN+rVV10": 3.77, "HSE06-D3(BJ)": 4.4}, "band_edges_from_the_vacuum_eV": {"r²SCAN+rVV10": {"highest_filled": -4.53, "lowest_empty": -0.76}, "HSE06-D3(BJ)": {"highest_filled": -5.15, "lowest_empty": -0.75}}, "dipole_e_Å": 0.48}, "the free molecule": {"bonded_neighbours_Å": {"I108": "C107 2.17", "H113": "C107 1.09"}, "bader_charges_e": {"I108": -0.05, "H113": 0.04}, "homo_lumo_gap_eV": {"r²SCAN+rVV10": 4.81, "HSE06-D3(BJ)": 5.56}}, "the bound molecule": {"bonded_neighbours_Å": {"H95": "N94 1.01", "N97": "H98 1.01, H99 1.01, Si63 1.72", "I108": "C107 2.18", "H113": "C107 1.09"}, "bader_charges_e": {"H95": 0.41, "N97": -1.57, "I108": -0.09, "H113": 0.09, "sum over the atoms from the gas": -0.01}, "gap_eV": {"r²SCAN+rVV10": 3.57, "HSE06-D3(BJ)": 4.54}, "dipole_e_Å": 0.11}}, "vibrations": {"method": "r²SCAN+rVV10, harmonic, with imaginary wavenumbers written as negative", "moving_atoms": "C2H5I", "zero_point_energy_less_the_reactants_eV": 0.02, "wavenumbers_per_cm": [3168, 3102, 3089, 3074, 3003, 1484, 1473, 1450, 1387, 1265, 1227, 1070, 993, 960, 751, 486, 292, 259, 156, 74, 63, 35, 29, 20]}, "positions_Å": "Si63 1.44 4.25 12.38; N94 6.22 2.79 13.85; H95 5.43 2.70 14.48; N97 1.47 4.97 13.95; H98 1.00 5.85 14.07; H99 1.33 4.35 14.74; C106 3.95 6.98 15.70; C107 4.37 5.64 15.15; I108 4.02 4.05 16.60; H109 4.10 7.74 14.92; H110 4.53 7.27 16.57; H111 2.89 6.98 15.97; H112 5.43 5.58 14.92; H113 3.76 5.34 14.31"}, "reactions": [{"sort": "exchange of its I with the face's N–H", "equation": "N–H* + EtI → N–C₂H₅* + HI", "reacting_bonds": {"where_the_path's_search_began": "at an NH₂ bonded to one Si, with the proton of a neighbour, an NH₂ bonded to one Si", "bonds_to_form": ["H93–I108", "C107–N103"], "bonds_to_break": ["N91–H93", "C107–I108"], "pairs_that_the_search_drew_together": ["H105–N91"], "bonds_free_to_break_or_stay": ["N103–H105"]}, "outcome": "One saddle was found on the path. After that the atoms had to be dragged into the product's bonding, and fell out of it when they were let go, so the path's end is no minimum.", "clusters": "A value “on a cluster” is the slab's in ωB97M-V, plus the named method's less ωB97M-V's on C2H14IN3Si2, which is cut from each structure around the reacting atoms, with H on its 5 cut bonds. A gas is its own cluster. Those runs are the DFT code's, all-electron and scalar-relativistic, with the functionals in x2c-TZVPPall with added diffuse functions, and with no counterpoise correction. CCSD(T) is on restricted Hartree–Fock orbitals, with a frozen core and frozen natural orbitals, in x2c-TZVPPall, and MP2 adds the step to x2c-QZVPPall with diffuse functions, without extrapolating. Whatever the cluster leaves out, such as most of a molecule's binding by dispersion, stays the hybrid's. As a test of the cut, the change from r²SCAN+rVV10 to ωB97M-V in the reaction energy differs by 0.03 eV between cluster and slab, or 12% of that value.", "values": [{"quantity": "barrier, from the bound molecule to the highest saddle", "eV": {"r²SCAN+rVV10": 1.23, "HSE06-D3(BJ)": 1.38, "optB88-vdW": 1.17, "rev-vdW-DF2": 1.17, "ωB97M-V": 1.48}, "agreement": "The slab's 5 methods with dispersion span 0.31 eV, or 25% of r²SCAN+rVV10's value."}, {"quantity": "energy of the highest saddle, from the reactants apart", "eV": {"r²SCAN+rVV10": 0.63, "CCSD(T) on a cluster": 0.87, "HSE06-D3(BJ)": 0.67, "optB88-vdW": 0.52, "rev-vdW-DF2": 0.65, "ωB97M-V": 0.85}, "agreement": "The slab's 5 methods with dispersion agree on the sign, and span 0.33 eV, or 52% of r²SCAN+rVV10's value."}, {"quantity": "reaction energy with the by-product in the gas, from the reactants apart", "eV": {"r²SCAN+rVV10": 0.26, "CCSD(T) on a cluster": 0.21, "HSE06-D3(BJ)": 0.2, "optB88-vdW": 0.2, "rev-vdW-DF2": 0.22, "ωB97M-V": 0.18}, "agreement": "The slab's 5 methods with dispersion agree on the sign, and span 0.08 eV, or 31% of r²SCAN+rVV10's value."}], "notes": ["Where two minima follow each other on the path, the saddle between them wasn't located. They can differ in conformation or in bonding."], "states": [{"state": "the path's start", "is": "a minimum", "energy_eV": -0.4, "lengths_Å": {"H93–I108": 4.09, "C107–N103": 3.77, "N91–H93": 1.02, "C107–I108": 2.18, "H105–N91": 2.96, "N103–H105": 1.01}, "bonded_neighbours_Å": {"N91": "H92 1.01, H93 1.02, Si61 1.74", "H93": "N91 1.02", "N103": "H104 1.01, H105 1.01, Si71 1.73", "H105": "N103 1.01", "C107": "H112 1.09, H113 1.09, C106 1.51, I108 2.18", "I108": "C107 2.18"}, "bader_charges_e": {"N91": -1.55, "H93": 0.4, "N103": -1.53, "H105": 0.38, "C107": -0.12, "I108": -0.07, "sum over the atoms from the gas": 0.01}, "gap_eV": {"r²SCAN+rVV10": 3.1, "HSE06-D3(BJ)": 4.07}, "dipole_e_Å": 0.45}, {"state": "the saddle", "is": "a saddle", "energy_eV": 0.63, "lengths_Å": {"H93–I108": 2.98, "C107–N103": 2.2, "N91–H93": 1.01, "C107–I108": 2.81, "H105–N91": 2.96, "N103–H105": 1.02}, "angles_deg": {"N91–H93–I108": 145, "C107–I108–H93": 49, "I108–C107–N103": 151, "H105–N103–C107": 99}, "imaginary_wavenumber_per_cm": 341, "bonded_neighbours_Å": {"N91": "H92 1.01, H93 1.01, Si61 1.72", "H93": "N91 1.01", "N103": "H104 1.02, H105 1.02, Si71 1.79", "H105": "N103 1.02", "C107": "H112 1.08, H113 1.08, C106 1.49", "I108": "none"}, "bader_charges_e": {"N91": -1.58, "H93": 0.41, "N103": -1.4, "H105": 0.39, "C107": 0.01, "I108": -0.59}, "gap_eV": {"r²SCAN+rVV10": 2.86, "HSE06-D3(BJ)": 3.76}, "dipole_e_Å": -0.08}, {"state": "intermediate 1", "is": "a minimum", "energy_eV": -1.19, "lengths_Å": {"H93–I108": 2.6, "C107–N103": 1.5, "N91–H93": 1.02, "C107–I108": 4.58, "H105–N91": 1.73, "N103–H105": 1.07}, "bonded_neighbours_Å": {"N91": "H92 1.01, H93 1.02, Si61 1.74", "H93": "N91 1.02", "N103": "H104 1.02, H105 1.07, C107 1.50, Si71 1.84", "H105": "N103 1.07", "C107": "H113 1.09, H112 1.09, N103 1.50, C106 1.51", "I108": "none"}, "bader_charges_e": {"N91": -1.6, "H93": 0.42, "N103": -1.4, "H105": 0.49, "C107": 0.31, "I108": -0.77}, "gap_eV": {"r²SCAN+rVV10": 3.77, "HSE06-D3(BJ)": 4.38}, "dipole_e_Å": -0.35}, {"state": "the path's end", "is": "no minimum, but the point to which the atoms were dragged", "energy_eV": 0.08, "lengths_Å": {"H93–I108": 1.62, "C107–N103": 1.47, "N91–H93": 2.81, "C107–I108": 4.97, "H105–N91": 1.02, "N103–H105": 2.25}}, {"state": "the surface after the step", "is": "a minimum", "lengths_Å": {"C107–N103": 1.46, "H105–N91": 1.02, "N103–H105": 2.33}, "bonded_neighbours_Å": {"N91": "H92 1.01, H105 1.02, Si61 1.74", "N103": "H104 1.01, C107 1.46, Si71 1.72", "H105": "N91 1.02", "C107": "H113 1.09, H112 1.10, N103 1.46, C106 1.52"}, "bader_charges_e": {"N91": -1.55, "N103": -1.53, "H105": 0.39, "C107": 0.41}, "gap_eV": {"r²SCAN+rVV10": 3.78, "HSE06-D3(BJ)": 4.4}, "band_edges_from_the_vacuum_eV": {"r²SCAN+rVV10": {"highest_filled": -4.54, "lowest_empty": -0.76}, "HSE06-D3(BJ)": {"highest_filled": -5.17, "lowest_empty": -0.77}}, "dipole_e_Å": 0.47}, {"state": "the leaving gas", "is": "a molecule of HI", "lengths_Å": {"H93–I108": 1.61}, "bonded_neighbours_Å": {"H93": "I108 1.61", "I108": "H93 1.61"}, "bader_charges_e": {"H93": -0.06, "I108": 0.06}, "homo_lumo_gap_eV": {"r²SCAN+rVV10": 5.62, "HSE06-D3(BJ)": 6.2}}], "vibrations_at_its_top": {"method": "r²SCAN+rVV10, harmonic, with imaginary wavenumbers written as negative", "moving_atoms": "C2H10IN2", "zero_point_energy_less_the_reactants_eV": 0.01, "wavenumbers_per_cm": [3596, 3546, 3509, 3466, 3440, 3301, 3131, 3115, 3095, 3026, 1576, 1571, 1497, 1480, 1467, 1376, 1232, 1193, 1074, 1069, 965, 947, 917, 874, 868, 818, 683, 571, 537, 517, 433, 337, 333, 284, 246, 203, 184, 159, 151, 115, 59, 55, 29, 23, -341]}, "positions_Å": {"the saddle": "Si61 9.43 2.78 12.28; Si71 12.00 1.38 13.22; N91 9.01 3.17 13.89; H92 8.67 2.45 14.51; H93 9.61 3.81 14.40; N103 11.49 1.50 14.93; H104 12.19 1.01 15.48; H105 10.63 0.97 15.04; C106 11.98 2.97 17.36; C107 11.03 3.21 16.24; I108 9.81 5.70 16.70; H109 11.94 1.94 17.71; H110 11.71 3.59 18.22; H111 13.00 3.22 17.08; H112 10.03 2.84 16.34; H113 11.32 3.79 15.39", "the surface after the step": "Si61 9.43 2.78 12.28; Si71 11.99 1.40 13.23; N91 8.99 3.21 13.91; H92 8.52 2.47 14.41; N103 11.52 1.83 14.82; H104 10.68 1.36 15.15; H105 9.85 3.41 14.42; C106 12.71 0.63 16.67; C107 12.53 1.92 15.88; H109 11.77 0.34 17.15; H110 13.46 0.76 17.45; H111 13.01 -0.17 16.00; H112 12.27 2.74 16.57; H113 13.47 2.21 15.40"}}], "rates": {"about": "Rates are by transition-state theory, from each named method's energies on r²SCAN+rVV10's structures, with a value for each temperature. The spread is the range of the methods' logarithms. rev-vdW-DF2 and optB88-vdW are close kin, so their agreement shows little. Gases are ideal, with their translation, rigid rotation, symmetry number and spin. Calculated vibrations are r²SCAN+rVV10's harmonic ones, of the whole molecule and of the surface's light atoms that it engages. A small imaginary one counts as real, and any under 50 cm⁻¹ is raised to that. Every site is taken to cover 0.2 nm², to match the calculated one, to ignore its neighbours and to trap each molecule that strikes it while it's empty. Desorption follows from that by detailed balance. “At once” marks a constant over kT/h, about 10¹³ s⁻¹, where this theory fails and no spread is given. A reaction's rate is how fast an unreacted site is converted for good, if that were its only reaction. A product can fall back until its by-product leaves, or until a further step uses it up, which is assumed to take a second. Only the time that a site spends unreacted is counted, so a rate can exceed that step's. The rate includes the wait for a molecule, so it can't exceed the collisions, and methods that all reach that limit may still differ on the barrier. Tunnelling, other conformers and a weakly bound molecule's free gliding are left out, so the spread isn't the whole error. These are single steps on an ideal face, and not rates of growth.", "celsius": [150, 250, 350, 450], "gas_pressure_Pa": 10, "log10_collisions_with_a_site_per_second": [4.3, 4.3, 4.2, 4.2], "the_whole_molecule": {"vibrations": "calculated", "entropy_of_adsorption_J_per_mol_K_at_250_C_and_1_bar": -160, "desorption": {"log10_prefactor_per_second_at_250_C": 16.4, "arrhenius_activation_energy_eV_at_250_C": {"r²SCAN+rVV10": 0.49, "rev-vdW-DF2": 0.42, "optB88-vdW": 0.55, "HSE06-D3(BJ)": 0.6, "ωB97M-V": 0.52}, "log10_rate_constant_per_second": {"r²SCAN+rVV10": [10.5, 11.7, 12.4, 12.9], "rev-vdW-DF2": [11.4, 12.4, 13.0, "at once"], "optB88-vdW": [9.9, 11.1, 12.0, 12.6], "HSE06-D3(BJ)": [9.2, 10.6, 11.5, 12.2], "ωB97M-V": [10.2, 11.4, 12.2, 12.8], "spread": [2.2, 1.8, 1.5, null]}}, "log10_share_of_sites_taken_if_it_did_not_react": {"r²SCAN+rVV10": [-6.2, -7.4, -8.2, -8.7], "rev-vdW-DF2": [-7.1, -8.1, -8.8, -9.3], "optB88-vdW": [-5.6, -6.9, -7.7, -8.4], "HSE06-D3(BJ)": [-4.9, -6.3, -7.3, -8.0], "ωB97M-V": [-5.9, -7.2, -8.0, -8.6], "spread": [2.2, 1.8, 1.5, 1.3]}}, "reactions": [{"equation": "N–H* + EtI → N–C₂H₅* + HI", "vibrations": "calculated", "over_its_transition_state_from_the_bound_molecule": {"log10_prefactor_per_second_at_250_C": 12.7, "arrhenius_activation_energy_eV_at_250_C": {"r²SCAN+rVV10": 1.23, "rev-vdW-DF2": 1.17, "optB88-vdW": 1.18, "HSE06-D3(BJ)": 1.39, "ωB97M-V": 1.48}, "log10_rate_constant_per_second": {"r²SCAN+rVV10": [-1.9, 0.9, 2.8, 4.2], "rev-vdW-DF2": [-1.3, 1.4, 3.2, 4.6], "optB88-vdW": [-1.3, 1.4, 3.2, 4.5], "HSE06-D3(BJ)": [-3.8, -0.6, 1.5, 3.1], "ωB97M-V": [-4.9, -1.5, 0.8, 2.4], "spread": [3.6, 2.9, 2.4, 2.2]}}, "log10_chance_that_a_colliding_molecule_reacts_before_it_leaves": {"r²SCAN+rVV10": [-12.5, -10.8, -9.6, -8.8], "rev-vdW-DF2": [-12.7, -11.0, -9.8, -8.9], "optB88-vdW": [-11.2, -9.8, -8.8, -8.0], "HSE06-D3(BJ)": [-13.0, -11.2, -10.0, -9.1], "ωB97M-V": [-15.1, -13.0, -11.5, -10.3], "spread": [3.9, 3.2, 2.7, 2.3]}, "log10_rate_per_site_per_second": {"r²SCAN+rVV10": [-8.1, -6.5, -5.4, -4.6], "rev-vdW-DF2": [-8.4, -6.7, -5.6, -4.7], "optB88-vdW": [-6.8, -5.5, -4.5, -3.8], "HSE06-D3(BJ)": [-8.7, -7.0, -5.8, -4.9], "ωB97M-V": [-10.8, -8.7, -7.2, -6.1], "spread": [4.0, 3.2, 2.7, 2.3]}}]}, "run_times": ["placing of the adsorbate's starts, by geometry alone: 5 s on 4 vCPUs (Intel Xeon).", "relaxations with a learned potential, and not DFT, 2 runs (113 atoms): 2 to 30 s each on one shared H100.", "anneals by molecular dynamics, and relaxations with a learned potential, and not DFT, 2 runs (111 to 113 atoms): 12 to 39 s each on one shared H100.", "search for poses with the learned potential PET-MAD-S 1.6.0 and D3 (113 atoms): 1,192 s on 16 vCPUs (AMD EPYC).", "r²SCAN+rVV10 relaxation, with the learned potential PET-MAD choosing the steps, 10 runs (105 to 113 atoms): 28 to 74 s each on 16 vCPUs (AMD EPYC, Intel Xeon).", "r²SCAN+rVV10 single point, with a search for lower electronic states, 9 runs (105 to 113 atoms): 32 to 156 s each on 16 vCPUs (AMD EPYC, Intel Xeon).", "r²SCAN+rVV10 relaxation of a molecule in the DFT code, with the learned potential PET-MAD choosing the steps, 2 runs (2 to 8 atoms): 19 to 21 s each on 8 vCPUs (AMD EPYC, Intel Xeon).", "r²SCAN+rVV10 single point of a molecule in the DFT code, with a search for lower electronic states, 2 runs (2 to 8 atoms): 19 to 83 s each on 8 vCPUs (AMD EPYC, Intel Xeon).", "search for the step's paths with the learned potential PET-MAD and D3(BJ) (113 atoms): 4,834 s on 32 vCPUs (AMD EPYC).", "first guesses at the step's saddles with the learned potential PET-MAD and D3(BJ) (113 atoms): 435 s on 16 vCPUs (AMD EPYC).", "searches for saddles and their ends with a learned potential, and not DFT, 3 runs (113 atoms): 26 to 364 s each on one shared H100.", "turning groups about their bonds, with no energies: 2 s on 4 vCPUs (AMD EPYC).", "checks of the proposed structures with the learned potential PET-MAD and D3(BJ) (113 atoms): 264 s on 8 vCPUs (AMD EPYC).", "r²SCAN+rVV10 search for saddles and their ends in the DFT code, with the learned potential PET-MAD choosing the steps (113 atoms): 3,492 s on 32 vCPUs (Intel Xeon).", "rev-vdW-DF2 single point of a molecule in the DFT code, with a search for lower electronic states, 2 runs (2 to 8 atoms): 13 to 15 s each on 8 vCPUs (AMD EPYC, Intel Xeon).", "optB88-vdW single point of a molecule in the DFT code, with a search for lower electronic states, 2 runs (2 to 8 atoms): 13 to 31 s each on 8 vCPUs (AMD EPYC, Intel Xeon).", "HSE06-D3(BJ) single point of a molecule in the DFT code, with a search for lower electronic states, 2 runs (2 to 8 atoms): 41 to 53 s each on 8 vCPUs (Intel Xeon).", "ωB97M-V single point of a molecule in the DFT code, with a search for lower electronic states, 2 runs (2 to 8 atoms): 72 to 92 s each on 8 vCPUs (Intel Xeon).", "rev-vdW-DF2 single point, with a search for lower electronic states, 2 runs (105 to 113 atoms): 24 to 38 s each on 16 vCPUs (AMD EPYC).", "optB88-vdW single point, with a search for lower electronic states, 2 runs (105 to 113 atoms): 23 to 30 s each on 16 vCPUs (AMD EPYC).", "HSE06-D3(BJ) single point, with a search for lower electronic states (105 atoms): 13 s on one H200.", "ωB97M-V single point, with a search for lower electronic states (105 atoms): 25 s on one H200.", "rev-vdW-DF2 single points on 4 structures in the DFT code, with a search for lower electronic states (113 atoms): 183 s on 16 vCPUs (Intel Xeon).", "optB88-vdW single points on 4 structures in the DFT code, with a search for lower electronic states (113 atoms): 115 s on 16 vCPUs (AMD EPYC).", "HSE06-D3(BJ) single points on 4 structures in the DFT code, with a search for lower electronic states (113 atoms): 598 s on 16 vCPUs (AMD EPYC).", "ωB97M-V single points on 4 structures in the DFT code, with a search for lower electronic states (113 atoms): 1,796 s on 16 vCPUs (AMD EPYC).", "r²SCAN+rVV10 force constants by finite differences in the DFT code, 7 runs (105 to 113 atoms): 210 to 562 s each on 16 vCPUs (AMD EPYC, Intel Xeon).", "r²SCAN+rVV10 force constants by finite differences in the DFT code, 2 runs (2 to 8 atoms): 34 to 131 s each on 8 vCPUs (AMD EPYC, Intel Xeon).", "HSE06-D3(BJ) single point, with a search for lower electronic states (113 atoms): 118 s on 16 vCPUs (AMD EPYC).", "ωB97M-V single point, with a search for lower electronic states (113 atoms): 1,004 s on 16 vCPUs (AMD EPYC).", "single points of a molecule or a capped cluster in HSE06-D3(BJ), ωB97M-V, r²SCAN+rVV10, in a triple-zeta basis, in the DFT code, 7 runs (2 to 22 atoms): 4 to 20 s each on 8 vCPUs (AMD EPYC, Intel Xeon).", "CCSD(T) of a molecule or a capped cluster in a triple-zeta basis, with MP2 in a quadruple-zeta one, in the DFT code, 3 runs (2 to 14 atoms): 5 to 65 s each on 8 vCPUs (Intel Xeon).", "CCSD(T) of a molecule or a capped cluster in a triple-zeta basis, with MP2 in a quadruple-zeta one, in the DFT code, 4 runs (20 to 22 atoms): 43 to 270 s each on 16 vCPUs (AMD EPYC, Intel Xeon)."]}